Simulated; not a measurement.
{"formula": "Rb3YSc2Se6", "space_group": "C2/m", "property": "relaxed structure and formation energy", "method": {"name": "r²SCAN+rVV10", "program": "dft"}, "notes": ["A learned potential took the relaxation's first steps, and DFT finished it. No distortion of lower symmetry was looked for, except any that an order of spins or orbitals brings, so the crystal may be unstable against one.", "The hull is built from a list of measured and predicted phases of these elements, in the same method. Most of those were relaxed by a learned potential and then loosely by DFT, which in a few left the potential's cell as it was.", "In our tests the cohesive energies of 22 transition metals missed by 0.4 eV per atom on average, and a compound carries its elements' errors in proportion.", "A label such as Rb1 counts that element's sites, in the structure's order.", "The formation energy is relative to bcc Rb, hcp Y (ferromagnetic in r²SCAN+rVV10, unlike the real metal; the moments lower that metal by about 40 meV per Y atom), hcp Sc (ferromagnetic in r²SCAN+rVV10, unlike the real metal; the moments lower that metal by about 40 meV per Sc atom) and trigonal Se.", "Our list of phases has no other structure of this formula, so none was compared.", "The gap in r²SCAN+rVV10 is typically 20 to 30% too narrow, by our tests."], "values": {"formation_energy_eV_per_atom": -1.92, "energy_above_hull_meV_per_atom": 6, "cohesive_energy_eV_per_atom": 4.54, "band_gap_eV": 1.88, "gap_is_direct": false, "least_direct_gap_eV": 2.46, "density_g_per_cm3": 4.47, "volume_Å3_per_atom": 28.14, "magnetic_order": "none", "dimensions_of_bonding": 3, "is_polar": false, "nearest_neighbours_Å": {"Sc–Se": 2.75, "Y–Se": 2.86, "Rb–Se": 3.33}, "neighbours": {"Rb1": "6 Se (2 at 3.33 and 4 at 3.41 Å)", "Rb2": "6 Se (2 at 3.34, 2 at 3.39 and 2 at 3.41 Å)", "Y": "6 Se at 2.86 Å [YSe₆ octahedron, angles 85 to 95°]", "Sc": "6 Se at 2.75 Å [ScSe₆ octahedron, angles 84 to 93°]", "Se1": "2 Sc at 2.75 Å, 1 Y at 2.86 Å and 3 Rb (1 at 3.33 and 2 at 3.39 Å)", "Se2": "2 Sc at 2.75 Å, 1 Y at 2.86 Å and 3 Rb (1 at 3.34 and 2 at 3.41 Å)"}, "shortest_distances_of_other_pairs_Å": {"Rb–Rb": 3.99}, "lowest_mixture_of_other_formulas": [{"formula": "RbScSe2", "space_group": "R-3m", "share_of_atoms": 0.667, "formation_energy_eV_per_atom": -1.867, "structure_is_by_analogy": true}, {"formula": "RbYSe2", "space_group": "R-3m", "share_of_atoms": 0.333, "formation_energy_eV_per_atom": -2.043, "structure_is_by_analogy": true}], "energy_above_that_mixture_meV_per_atom": 6}, "structure": {"cell": {"a": 7.042, "b": 12.2, "c": 8.206, "beta": 106.64}, "sites": [["Rb", "2a", 0, 0, 0], ["Rb", "4g", 0, 0.3366, 0], ["Y", "2d", 0, 0.5, 0.5], ["Sc", "4h", 0, 0.167, 0.5], ["Se", "4i", 0.218, 0, 0.6901], ["Se", "8j", 0.2366, 0.3273, 0.6915]], "relaxed_in": "r²SCAN+rVV10", "before_relaxation": {"source": "a calculated one from the Alexandria database", "space_group": "C2/m", "cell": {"a": 7.123, "b": 12.337, "c": 8.292, "beta": 106.66}, "sites": [["Rb", "2a", 0, 0, 0], ["Rb", "4g", 0, 0.336, 0], ["Y", "2d", 0, 0.5, 0.5], ["Sc", "4h", 0, 0.1669, 0.5], ["Se", "4i", 0.2174, 0, 0.6888], ["Se", "8j", 0.2361, 0.3272, 0.6897]]}}, "notes_on_the_results": {"notes": ["Through its 6 Se, Y shares edges with 6 Sc. Through its 6 Se, Sc shares edges with 3 Y and 3 Sc. That count leaves out Rb.", "No moments survive from a start with parallel spins.", "The band gap is indirect, from Γ to the zone-boundary point k = (0, 1, 0). The least direct gap lies at a point near k = (0, 0.85, 0). Here k is in the reciprocal axes of the conventional cell."], "on_the_method": {"known_error": "On compounds with a large volume per atom in our tests, it missed measured formation enthalpies by 0.06 eV per atom and volumes by 1.7% on average. Its competing phases and elements may have used any of our builds. Put on one zero, their energies agreed within 0.13 meV per atom in nine of ten, but about one magnetic run in fifty ended in another state."}}, "run_times": {"relaxation_and_ground_state": ["The learned potential PET-MAD, first guess at the structure, which DFT may not use (12 atoms): 11 s on 4 vCPUs (Intel Xeon).", "r²SCAN+rVV10 single point (12 atoms, 24 k-points, spin-polarised): 20 s on 4 vCPUs (Intel Xeon).", "r²SCAN+rVV10 single point (12 atoms, 108 k-points): 8 s on 16 vCPUs (Intel Xeon).", "r²SCAN+rVV10 relaxation (12 atoms, 24 k-points, 5 steps): 8 s on 16 vCPUs (Intel Xeon).", "r²SCAN+rVV10 single point with band energies, 3 runs (12 atoms, 30 k-points): from 10 s (bands at 77 k-points) to 25 s (bands at 68 k-points) on 16 vCPUs (Intel Xeon), summing to 49 s.", "Together these used 19 vCPU-minutes."]}}